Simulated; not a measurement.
{"formula": "NaMnAlF6", "space_group": "P-31c", "property": "magnetic ground state among collinear orders", "method": {"name": "r²SCAN+U (U = 1.7 eV on Mn)", "program": "dft", "known_error": "On oxides and halides with a U in our tests, it told rightly whether a magnet has a net moment or is an antiferromagnet in 158 of 184, missed measured ordered moments by 0.3 μB on average, and gave an order to 10 of 11 that really have none. Its competing phases and elements may have used any of our builds. Put on one zero, their energies agreed within 0.13 meV per atom in nine of ten, but about one magnetic run in fifty ended in another state."}, "notes": ["The moments are spins alone, and a site's is that within a sphere whose radius is about 0.4 of its atom's shortest bond.", "In our tests on five chlorides and bromides, the gap in r²SCAN with a U was up to 1.5 eV too narrow. We have tested no fluoride, whose gap may be several eV too narrow."], "caution": "Some of these results are doubtful; see the notes after them.", "values": {"magnetic_order": "antiferromagnetic", "kind_of_order_is_decided_in_this_method": false, "net_moment_μB_per_formula_unit": 0.0, "site_moments_μB": {"Mn": [4.33, -4.33]}, "list_of_orders": [{"order": "the ground state's order (spins opposed in all of the Mn–Mn pairs at 4.40 Å and none at 5.23 Å)", "energy_meV_per_magnetic_atom": -0.4}, {"order": "spins opposed in half of the Mn–Mn pairs at 4.40 Å and none at 5.23 Å", "energy_meV_per_magnetic_atom": -0.2}, {"order": "spins opposed in all of the Mn–Mn pairs at 4.40 Å and 2/3 at 5.23 Å", "energy_meV_per_magnetic_atom": -0.1}, {"order": "spins opposed in half of the Mn–Mn pairs at 4.40 Å and 2/3 at 5.23 Å", "energy_meV_per_magnetic_atom": -0.1}, {"order": "parallel spins", "energy_meV_per_magnetic_atom": 0}]}, "structure": {"cell": {"a": 5.234, "c": 8.795}, "sites": [["Na", "2c", "1/3", "2/3", 0.25], ["Mn", "2b", 0, 0, 0], ["Al", "2d", "2/3", "1/3", 0.25], ["F", "12i", 0.0589, 0.3723, 0.6321]], "relaxed_in": "r²SCAN+U (U = 1.7 eV on Mn)", "starting_structure": "a calculated one from the Alexandria database"}, "ground_state": {"method": "r²SCAN+U", "program": "dft", "energy_above_hull_meV_per_atom": 18}, "notes_on_the_results": {"notes": ["By their coarse meshes of k-points, the list's energies can be several meV off.", "The lowest orders that were compared lie within 1 meV per magnetic atom of each other, so in this method the crystal would order only below about 10 K, if at all, unless other pairs of spins couple more strongly.", "The magnetic order is undecided, since the lowest states are too close to rank with confidence. One of them has a net moment of 5.0 μB per formula unit, and the values are for another. Spins are opposed in all of the Mn–Mn pairs at 4.40 Å and in none at 5.23 Å. The spins form alternating (001) layers, 4.4 Å apart.", "This is the lowest state found from seven collinear starts. The list's distances and energies, per Mn, are from rougher runs with fewer k-points, on the structure relaxed from parallel spins. With the full k-points, and relaxed only where that promised a gain, this state lies 0.4 meV per Mn below parallel spins. Relaxing this order promised next to no gain, so its structure is the one to which the parallel start relaxed. The gap depends on the order: in r²SCAN+U and on the same k-points, another state, with a net moment of 5.0 μB per formula unit, has a gap that is 0.42 eV narrower. The list leaves out further states, from −0.1 up."]}}